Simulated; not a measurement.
{"formula": "CaGeO3", "space_group": "P-1", "property": "point defect", "of": {"defect": "Sb on Ge's site", "site": ["Ge", "2i", 0.2251, 0.1063, 0.3184]}, "method": {"name": "r²SCAN supercell at one k-point, searched from several starting structures in PBEsol, relaxed in VASP, given its energies by single points in our DFT code, corrected for its size, and set against HSE06's band edges, with VASP's changes of energy in a larger supercell of 150 atoms", "program": "VASP 6.6.1 for the supercells' structures, with our DFT code for their energies, our DFT code for the band edges and the permittivity, and pydefect 0.10.1 for the correction", "known_error": "Twenty donors' levels were 0.15 eV from measured ones on average, but the seven deeper than 0.1 eV were 0.4 off and the worst 1.4; formation energies were 0.5 eV off for Schottky and Frenkel pairs, nearly all in halides, and a like calculation of neutral oxygen vacancies was 0.8 eV off; those tests had no larger supercell. All those tests but the oxygen vacancies' had VASP's energies for the supercells, and not our DFT code's. The cells weren't relaxed again in our DFT code, which would usually change the energies only slightly. A capture's relaxation and emission peak are more sensitive to that."}, "notes": ["Only the nearest neighbours are listed, so longer bonds may be left out. An element's sites are numbered in the order in which the structure lists them. HSE06 often makes so wide a gap too narrow, by a few tenths of an eV or, in the widest, by over 2 eV, so levels may lie further from one edge or both than is given, and one just inside the true gap may be missed. The edges' error also passes into the formation energies of charged states, and of those with a shallow or localised carrier.", "The remaining notes are on the crystal's structure and ground state.", "A real form can lie above another if it is made at high pressure or temperature. DFT can also misrank two forms, as r²SCAN puts rutile above anatase, and hcp Co above bcc.", "The gap in r²SCAN is typically 20 to 30% too narrow, by our tests."], "values": {"host_band_gap_eV": 5.42, "stable_charges": [1, 0, -1], "transition_levels": [{"charges": "+1/0", "above_valence_band_eV": 3.16, "below_conduction_band_eV": 2.27}, {"charges": "0/-1", "above_valence_band_eV": 3.49, "below_conduction_band_eV": 1.94}], "formation_energy_with_fermi_level_at_valence_band_top_eV": {"+1": -1.29, "0": 1.86, "-1": 5.35}, "formation_energy_with_fermi_level_in_mid_gap_eV": 1.42, "growth_for_these_energies": {"favours_the_defect": "most", "chemical_potentials_from_elements_at_0_K_eV": {"Sb": 0.0, "Ge": -0.85}, "in_equilibrium_with": ["elemental Sb", "solid CaGe₂O₅ from the Materials Project", "solid Ca₂GeO₄ from the Materials Project", "solid Ca₂Sb₂O₇ from the Materials Project"]}, "unpaired_electrons": {"+1": 0, "0": 1, "-1": 0}, "capture_of_a_carrier": {"charge_before": 0, "captures": "hole", "zero_phonon_line_eV": 3.16, "relaxation_energy_eV": 1.71, "mean_phonon_energy_meV": 47, "huang_rhys_factor": 36.1, "classical_barrier_to_nonradiative_capture_eV": 0.31, "emission_peak_if_radiative_eV": 1.45, "emission_width_at_300_K_eV": 0.79}}, "structure": {"cell": {"a": 7.301, "b": 7.543, "c": 8.135, "alpha": 103.48, "beta": 94.69, "gamma": 90.11}, "sites": [["Ca", "2i", 0.0305, 0.2536, 0.0124], ["Ca", "2i", 0.2586, 0.9268, 0.7078], ["Ca", "2i", 0.2613, 0.426, 0.7084], ["Ge", "2i", 0.2221, 0.5558, 0.3223], ["Ge", "2i", 0.2251, 0.1063, 0.3184], ["Ge", "2i", 0.4466, 0.7738, 0.0945], ["O", "2i", 0.026, 0.5735, 0.192], ["O", "2i", 0.0278, 0.0239, 0.1883], ["O", "2i", 0.2252, 0.6373, 0.538], ["O", "2i", 0.2304, 0.1267, 0.5321], ["O", "2i", 0.2594, 0.3197, 0.2707], ["O", "2i", 0.2892, 0.7257, 0.9194], ["O", "2i", 0.3165, 0.2292, 0.904], ["O", "2i", 0.4186, 0.6296, 0.2387], ["O", "2i", 0.421, 0.9969, 0.2261]], "relaxed_in": "r²SCAN", "starting_structure": "a measured one from the Crystallography Open Database"}, "ground_state": {"method": "r²SCAN", "program": "our DFT code", "energy_above_hull_meV_per_atom": 12, "magnetic_order": "none"}, "notes_on_the_results": {"notes": ["Charges from +1 to −1 were calculated, in a supercell of 60 atoms whose images lie 9.7 Å apart. There, at one mean-value k-point, away from Γ, VASP relaxed 49 defect structures with PBEsol, and then, with r²SCAN, the best at each charge that the defect held. A relaxation stops, often at its first step in the second functional, once it is predicted to gain under 4 meV more in the first or 8 meV in the second, and that gain is counted. One that runs out of steps may have up to 50 meV left. The size correction (after Kumagai and Oba) uses a static permittivity of 7.3 to 8.2 by axis. Each of three sites of Ge had its own search through the charges. The numbers here are for the site Ge2, on which the defect costs least in r²SCAN, to within 0.05 eV, at a charge of 0.", "Aligned by the mean electrostatic potential, HSE06's valence-band top lies 0.79 eV below r²SCAN's, and its conduction-band bottom 0.36 eV above r²SCAN's, whose gap is 4.28 eV with the supercell's settings. Unless it is said below, a deep level stays put while those edges move, so its depth changes by that edge's shift.", "The formation energies and levels are from single points in our DFT code with r²SCAN, at the same k-point, on the structures that VASP relaxed: the perfect cell's and the defect's at charges of +1, 0 and −1. The elements' energies are our DFT code's too, as the chemical potentials are. The structures, the spins, the orbitals that decide which states count, the changes in the larger supercell and the relaxation that follows a capture are VASP's. So are r²SCAN's own gap and band edges above, and the energy by which the perfect crystal traps a carrier, which therefore compares only roughly with the energies here. Any other structure's energy is VASP's, plus the two codes' difference at the nearest of those charges.", "With r²SCAN, VASP also relaxed the states that are stable or nearly so in a larger supercell, of 150 atoms whose images lie 12.3 Å apart, and corrected them likewise. That changed their energies by +0.01 eV at +1, +0.04 eV at 0 and +0.13 eV at −1. The results include those changes, while the structures, the relaxation that follows a capture and any other state's energy are the first cell's. Counting from the valence-band top, the first cell alone gave (+1/0) at 3.13 eV; (0/−1) at 3.40 eV.", "At a charge of +1, it has 4 O at 1.83 to 1.90 Å, where Ge had 4 O at 1.71 to 1.78 Å, and one O atom has moved 0.8 Å off its site. At a charge of 0, with one unpaired electron and 83% of the atoms' spin on two O and one Sb, it has 4 O at 1.92 to 2.07 Å, where Ge had 4 O at 1.71 to 1.78 Å, and lies 0.4 Å off the site, and one O atom has moved 0.8 Å off its site. At a charge of −1, it has 3 O at 1.92 to 2.00 Å, where Ge had 4 O at 1.71 to 1.78 Å (of which 1 O is now 2.65 Å away), and lies 0.4 Å off the site, and one O atom has moved 1.2 Å away from the defect's site.", "These energies put the crystal 3 meV per atom above its competing phases of other formulas, which is within the functional's error, so it is taken as level with them, which narrows the chemical potentials' range or fixes them.", "At a charge of 0 the defect can capture a hole from the valence-band top, which frees 3.16 eV. The atoms then move, by 4.8 amu^½ Å in mass-weighted distance, and give 1.71 eV to phonons, so the emission peaks at 1.45 eV. Of that relaxation, 0.40 eV is the correction for the cell's size, mostly for the ions' polarisation beyond it. The motion and its forces are only those within the cell. By the forces that set off that motion, the phonons' mean energy is 47 meV, and so the Huang–Rhys factor is 36. That makes the band 0.67 eV wide at half its height in the cold, and 0.79 eV at 300 K. The two states' parabolas cross 0.31 eV up, which is the classical barrier to capture without light. Any error in HSE06's gap passes into these energies. Stiff modes rule the phonons' mean energy, so the Huang–Rhys factor is a lower bound. The hole is taken from its band's edge, though by this method it first traps itself in this crystal, by 0.74 eV, which would lower the zero-phonon line by as much. In our tests in GaN, this method's emission peaks were 0.15 to 0.9 eV too low.", "The levels on the other sites are only for information, and are from r²SCAN's energies in the first supercell, counted from HSE06's valence-band top. On Ge3 it costs 0.03 eV more in mid-gap, and has (+1/0) at 3.18 eV; (0/−1) at 3.56 eV. On Ge1 it costs 0.17 eV more in mid-gap, and has (+1/0) at 2.99 eV; (0/−1) at 3.26 eV.", "O₂ is taken as no richer than at 1000 K and 1 bar, and all else is at 0 K. With the Fermi level less than 1.29 eV above the valence-band top, or less than 0.07 eV below the conduction-band bottom, its energy is below zero, so it would form until it had pushed the Fermi level back.", "The remaining notes are on the crystal's structure and ground state.", "The crystal lies 12 meV per atom above another structure of this formula, one from the Materials Project in space group I4_1/a."]}, "run_times": {"this_property": ["Our DFT code, r²SCAN single point (30 atoms, 24 k-points): 8 s on 16 vCPUs (AMD EPYC).", "Our DFT code, r²SCAN single point, 4 runs (60 atoms, 1 k-point): from 22 s (charged cell) to 3.2 min (spin-polarised) on 4 vCPUs (Intel Xeon), summing to 5.5 min.", "Our DFT code, HSE06 single point with band energies (30 atoms, 18 k-points, bands at 6 k-points): 3.8 min on 16 vCPUs (AMD EPYC).", "Our DFT code, r²SCAN single point with band energies (30 atoms, 48 k-points, bands at 4 k-points): 12 s on 16 vCPUs (AMD EPYC).", "Our DFT code, r²SCAN DFPT Γ-point phonons, permittivity and Born charges with their ground state (30 atoms, 24 k-points, further k-points of its own for the field's response): 2.0 min on 16 vCPUs (AMD EPYC).", "pydefect, finite-size charge corrections, 49 runs: 1 to 3 s each on 4 vCPUs (AMD EPYC), summing to 90 s.", "Its runs, timed or not, include those on the perfect crystal, and any on an element, but not those behind its hull of competing phases."]}}